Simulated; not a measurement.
{"formula": "BaVSe2S", "space_group": "Amm2", "property": "relaxed structure and formation energy", "method": {"name": "r²SCAN", "program": "dft", "known_error": "On magnetic metals in our tests, it missed measured formation enthalpies by 0.08 eV per atom and volumes by 2% on average. Its competing phases and elements may have used any of our builds. Put on one zero, their energies agreed within 0.13 meV per atom in nine of ten, but about one magnetic run in fifty ended in another state."}, "notes": ["A learned potential took the relaxation's first steps, and DFT finished it. No distortion of lower symmetry was looked for, except any that an order of spins or orbitals brings, so the crystal may be unstable against one.", "The hull is built from a list of measured and predicted phases of these elements, in the same method. Most of those were relaxed by a learned potential and then loosely by DFT, which in a few left the potential's cell as it was.", "In our tests the cohesive energies of 22 transition metals missed by 0.4 eV per atom on average, and a compound carries its elements' errors in proportion.", "The states at the Fermi level are averaged over about 0.1 eV.", "A label such as Ba1 counts that element's sites, in the structure's order.", "The formation energy is relative to bcc Ba, bcc V, trigonal Se and orthorhombic S₈.", "Our list of phases has no other structure of this formula, so none was compared.", "The relaxed crystal is itself among the listed phases, one from the Materials Project.", "Without a U, r²SCAN can turn an insulating sulfide or selenide with moments into a metal, as r²SCAN did GaV₄S₈ in our tests, though most such metals had no gap in HSE06 either.", "r²SCAN can give a metal moments that are too large, or that the real one lacks, and can choose the wrong order."], "structure": {"cell": {"a": 5.948, "b": 6.874, "c": 11.991}, "sites": [["Ba", "2a", 0, 0, 0], ["Ba", "2b", 0.5, 0, 0.3332], ["V", "4c", 0.2549, 0, 0.6618], ["Se", "2a", 0, 0, 0.4971], ["Se", "2b", 0.5, 0, 0.8396], ["Se", "4d", 0, 0.2478, 0.2485], ["S", "4e", 0.5, 0.2385, 0.5915]], "relaxed_in": "r²SCAN", "before_relaxation": {"source": "a calculated one from the Alexandria database", "space_group": "Amm2", "cell": {"a": 5.898, "b": 6.917, "c": 12.097}, "sites": [["Ba", "2a", 0, 0, 0], ["Ba", "2b", 0.5, 0, 0.3323], ["V", "4c", 0.2552, 0, 0.6614], ["Se", "2a", 0, 0, 0.4956], ["Se", "2b", 0.5, 0, 0.8384], ["Se", "4d", 0, 0.2478, 0.2473], ["S", "4e", 0.5, 0.239, 0.5913]]}}, "values": {"formation_energy_eV_per_atom": -1.509, "energy_above_hull_meV_per_atom": 45, "cohesive_energy_eV_per_atom": 4.45, "band_gap_eV": 0.0, "states_at_fermi_level_per_eV_per_atom": 0.44, "unenhanced_sommerfeld_coefficient_mJ_per_K2_per_mol_of_atoms": 1.04, "density_g_per_cm3": 5.12, "volume_Å3_per_atom": 24.51, "magnetic_order": "ferromagnetic", "kind_of_order_is_decided_in_this_method": true, "net_moment_μB_per_formula_unit": 1.01, "dimensions_of_bonding": 3, "is_polar": true, "nearest_neighbours_Å": {"V–S": 2.35, "V–Se": 2.49, "Ba–S": 3.41, "Ba–Se": 3.43}, "neighbours": {"Ba1": "8 Se at 3.43 to 3.54 Å and 4 S at 3.64 Å [BaSe₈S₄ anticuboctahedron]", "Ba2": "4 S (2 at 3.41 and 2 at 3.51 Å) and 8 Se (2 at 3.44, 2 at 3.56 and 4 at 3.57 Å) [BaS₄Se₈ anticuboctahedron]", "V": "2 S at 2.35 Å, 4 Se (1 at 2.49, 2 at 2.53 and 1 at 2.58 Å) and 2 V at 2.92 and 3.03 Å [VS₂Se₄ octahedron, angles 87 to 95°]", "Se1, Se2 and Se3": "2 V at 2.49 to 2.58 Å (69 to 75° apart) and 4 Ba at 3.43 to 3.57 Å", "S": "2 V at 2.35 Å (77° apart) and 4 Ba (1 at 3.41, 1 at 3.51 and 2 at 3.64 Å)"}, "lowest_mixture_of_other_formulas": [{"formula": "V3S4", "space_group": "C2/m", "share_of_atoms": 0.35, "formation_energy_eV_per_atom": -1.304, "structure_is_from": "the Materials Project"}, {"formula": "Ba2VSe4", "space_group": "P2_1/m", "share_of_atoms": 0.35, "formation_energy_eV_per_atom": -1.74, "structure_is_from": "Alexandria"}, {"formula": "BaSe2", "space_group": "C2/c", "share_of_atoms": 0.3, "formation_energy_eV_per_atom": -1.628, "structure_is_from": "the Materials Project"}], "energy_above_that_mixture_meV_per_atom": 45}, "notes_on_the_results": {"notes": ["Through its 8 Se and 4 S, each Ba shares faces with 8 Ba and 6 V, and corners with 6 Ba and 6 V. Through its 4 Se and 2 S, V shares faces with 6 Ba and 2 V, and corners with 6 Ba."]}, "run_times": {"relaxation_and_ground_state": ["The learned potential PET-OMat, first guess at the structure, which DFT may not use (10 atoms): 8 s on 4 vCPUs (AMD EPYC).", "r²SCAN single point, 5 runs (10 atoms): from 17 s (120 k-points, light settings) to 43 s (150 k-points, spin-polarised, light settings) on 4 vCPUs (AMD EPYC), summing to 2.7 min.", "r²SCAN single point, 19 runs (spin-polarised): from 17 s (10 atoms, 120 k-points, light settings) to 3.0 min (40 atoms, 112 k-points) on 16 vCPUs (AMD EPYC), summing to 13 min.", "r²SCAN relaxation, 2 runs (spin-polarised, 6 steps): 40 s (10 atoms, 160 k-points) and 68 s (20 atoms, 80 k-points) on 16 vCPUs (AMD EPYC).", "r²SCAN single point with band energies, 2 runs (10 atoms, 448 k-points, spin-polarised): 34 s (bands at 16 k-points) and 61 s (bands at 172 k-points) on 16 vCPUs (AMD EPYC).", "Together these used 4.5 vCPU-hours."]}}